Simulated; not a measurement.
{"material": "amorphous Si₅₃Zn₁₈B₁₆Al₁₃ oxide", "nominal_atomic_percent": {"Al": 4.86, "B": 5.98, "O": 62.62, "Si": 19.81, "Zn": 6.73}, "how_its_cells_were_made": "The learned potential PET-MAD-S 1.6 cooled 6 melts of about 99 atoms (starting temperature 3800 to 4400 K) at 110 to 120 K/ps, with its pressure corrected to DFT's, to 45% of their starting temperature, and then to 300 K in a few ps. VASP, in r²SCAN+rVV10 without spin, then relaxed each glass's atoms and volume at 0 K. Springs kept the hot anions from pairing. So fast a quench leaves more disorder than a real glass has, and the composition may really crystallise or unmix.", "caution": "Some of these results are doubtful; see the notes after them.", "cell": "Number 5 of 6. One cell's values scatter about the glass's.", "atoms_in_the_cell": {"Al": 5, "B": 7, "O": 62, "Si": 19, "Zn": 6}, "structure": {"method": "A learned potential's quench, last relaxed in r²SCAN+rVV10 by our DFT code.", "cubic_cell_side_angstrom": 11.029, "positions_angstrom": {"Al": [[5.58, 7.85, 10.52], [10.14, 2.38, 8.26], [6.18, 9.85, 2.94], [10.43, 1.26, 3.64], [0.92, 8.08, 3.75]], "B": [[3.14, 4.28, 4.12], [6.25, 8.15, 6.58], [5.6, 6.34, 1.7], [4.17, 9.58, 6.72], [10.16, 9.88, 2.5], [9.04, 3.48, 2.42], [0.9, 5.52, 10.87]], "O": [[2.29, 4.6, 5.1], [6.37, 0.94, 10.21], [2.03, 10.58, 2.06], [4.19, 10.93, 6.94], [0.16, 5.09, 0.9], [5.85, 4.89, 6.06], [1.43, 1.09, 0.07], [1.59, 5.75, 7.36], [10.89, 3.76, 7.54], [4.12, 7.22, 9.85], [2.45, 8.0, 2.75], [0.72, 5.06, 9.66], [9.41, 2.72, 9.8], [2.25, 10.59, 9.05], [9.48, 4.69, 2.85], [4.59, 2.63, 9.6], [2.39, 3.5, 8.48], [0.65, 1.75, 2.57], [0.64, 9.71, 7.09], [9.17, 6.82, 1.18], [1.92, 6.45, 0.17], [6.62, 10.59, 1.43], [5.58, 2.4, 1.14], [8.92, 5.28, 10.21], [5.7, 5.15, 2.05], [4.44, 9.77, 2.51], [3.2, 1.86, 1.95], [5.9, 7.17, 7.46], [6.94, 3.59, 10.22], [5.31, 9.05, 6.09], [3.17, 8.83, 7.2], [2.96, 8.87, 0.37], [0.4, 1.31, 8.64], [1.22, 9.65, 4.49], [9.0, 10.07, 8.09], [3.78, 6.41, 6.14], [1.66, 8.09, 9.13], [2.97, 4.65, 2.81], [9.86, 9.06, 5.19], [5.74, 9.58, 10.11], [5.41, 7.54, 1.31], [9.04, 2.42, 3.37], [0.24, 6.54, 2.98], [4.43, 2.83, 6.93], [9.55, 10.97, 2.75], [7.55, 8.25, 6.21], [6.65, 0.26, 7.63], [8.35, 10.16, 10.6], [1.4, 7.14, 5.15], [9.51, 7.95, 9.79], [6.44, 2.37, 5.39], [7.47, 9.02, 3.73], [8.6, 3.3, 1.16], [10.73, 0.59, 5.22], [7.12, 7.15, 10.43], [8.04, 10.81, 5.63], [5.95, 0.38, 3.82], [10.89, 10.19, 10.05], [10.82, 8.85, 2.35], [8.92, 1.63, 7.29], [4.31, 3.53, 4.33], [4.58, 5.01, 8.34]], "Si": [[1.8, 1.11, 1.66], [6.83, 10.55, 10.89], [0.96, 0.36, 9.74], [8.22, 0.23, 7.27], [3.98, 3.5, 8.35], [0.13, 10.09, 5.56], [1.1, 4.47, 8.19], [2.67, 7.68, 10.33], [1.87, 9.33, 8.07], [9.47, 9.57, 9.58], [5.29, 3.43, 5.67], [8.66, 6.82, 10.63], [10.21, 5.86, 1.99], [8.54, 3.74, 10.59], [5.88, 2.46, 10.59], [5.0, 5.89, 7.04], [8.25, 9.25, 5.13], [2.2, 6.05, 5.91], [2.99, 9.29, 1.94]], "Zn": [[2.04, 6.17, 2.22], [7.49, 1.54, 4.02], [5.7, 0.55, 5.86], [4.36, 3.59, 2.0], [5.12, 11.01, 8.71], [4.78, 0.85, 2.26]]}}, "density": {"method": "The volume that VASP's r²SCAN+rVV10 gave after the learned potential's quench.", "known_error": "It was 4% from the measured density (root mean square) in 45 oxide glasses and dense films.", "g_per_cm3": 2.63}, "thermal_conductivity": {"method": "Calculated by the harmonic theory of Allen and Feldman, in r²SCAN+rVV10 without spin, by our plane-wave PAW DFT code. That relaxed the cell's atoms again at its volume, to 0.003 eV/Å, and found its force constants by perturbation theory, at 500 eV and Γ. They were interpolated to 4×4×4 wavevectors, with the long-ranged forces of the Born charges. A mode's diffusivity sums its couplings to the others by the heat flux, and we gave that sum's delta function a Gaussian's standard deviation of 1.5 meV, which is four spacings of the lower half of the modes. The modes have Bose–Einstein statistics, and the structure is frozen at every temperature. Anharmonicity, the long free paths of sound waves, any electrons' heat and a film's interfaces are left out.", "known_error": "It usually reads low, and it failed its check on films. For about 55 bulk oxide glasses at room temperature, it gave a median 0.8 of the measured value, and 0.65 to 1.1 for eight in ten. About a quarter of those were measured as diffusivities, which we multiplied by our own heat capacities. For 19 oxide and nitride films the median was 0.8 too, but that range was 0.5 to 1.6, and it predicted the changes between one laboratory's films no better than assuming none. In–Zn and In–Ga–Zn oxides read 0.45 to 0.75, and no oxide of Hf or Zr could be checked. Other temperatures are nearly unchecked, and the cold values can be much lower still, as Si₃N₄'s was at 100 K.", "at_300_k_w_per_m_k": 0.787, "along_x_y_and_z_at_300_k_w_per_m_k": [0.788, 0.768, 0.803], "by_temperature_w_per_m_k": {"100 K": 0.411, "150 K": 0.558, "200 K": 0.66, "250 K": 0.733, "300 K": 0.787, "400 K": 0.859, "500 K": 0.905, "600 K": 0.934}}, "dielectric_response": {"method": "Perturbation theory in r²SCAN+rVV10 by our DFT code, on a shifted 2×2×2 mesh, with the ions' part from the harmonic modes at Γ. One soft mode can dominate that part in a cell.", "known_error": "These weren't themselves checked against measurements. In 356 oxide cells both constants were a median 2% above those of a method in VASP, whose static constant erred by about 25% against measured oxides. That one was 1.6 to 1.8 times too high for five of nine films with much La or Zr, and only 0.4 to 0.6 of the four highest measured constants, those of Nb₂O₅, SrTa₂O₆, LaLuO₃ and a bismuth borate.", "electronic_dielectric_constant": 2.37, "static_dielectric_constant": 5.19, "mean_born_charges_e": {"Al": 2.73, "B": 2.0, "O": -1.63, "Si": 3.2, "Zn": 2.04}}, "notes_on_the_results": {"caution": ["In this cell, as last relaxed in r²SCAN+rVV10 by our DFT code, boron has only two neighbours within 2 Å at 2 of 7 sites. The learned potential's fast quench often leaves such atoms, which a real glass needn't have. In r²SCAN+rVV10, cells with them typically have a harmonic mode at 1,800 to 2,100 cm⁻¹, which cells without them lack."]}, "run_times": ["r²SCAN+rVV10 relaxation, perturbation theory with a field and Allen–Feldman sums in our DFT code (99 atoms): 472 s on 16 vCPUs (AMD EPYC)."]}